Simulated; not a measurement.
{"formula": "La2MnPt4Si3", "space_group": "P-4m2", "property": "electric field gradients and quadrupole couplings", "method": {"name": "r²SCAN", "program": "our DFT code", "known_error": "In our tests on 74 crystals, none a known magnet or with a U, 83 quadrupole couplings lay typically 10% from the measured ones, but small ones can be far off, and in four salts with nearly degenerate d orbitals Fe's Mössbauer splittings were mostly 1.6 to 3 times too large."}, "notes": ["The gradients are for atoms at rest. Vzz is the tensor's principal value of largest size. A coupling is the size of eQVzz/h, for the isotope's tabulated quadrupole moment Q (Stone, IAEA, INDC(NDS)-0833, 2021). A site's number counts its element's sites in the structure's order. The gradients are calculated with harder PAW data than usual, which can change the gradients at elements other than Pt by about a tenth.", "Spin–orbit coupling is left out, which can move the gradients at and beside Pt. In our tests it moved some heavy elements' by next to nothing, and Bi's in Bi₂Se₃ by over half.", "The remaining notes are on the crystal's structure and ground state.", "r²SCAN can give a metal moments that are too large, or that the real one lacks, and can choose the wrong order."], "caution": "Some of these results are doubtful; see the notes after them.", "structure": {"cell": {"a": 4.313, "c": 10.015}, "sites": [["La", "2g", 0, 0.5, 0.2499], ["Mn", "1a", 0, 0, 0], ["Pt", "1c", 0.5, 0.5, 0.5], ["Pt", "1d", 0, 0, 0.5], ["Pt", "2g", 0, 0.5, 0.8683], ["Si", "1b", 0.5, 0.5, 0], ["Si", "2g", 0, 0.5, 0.6257]], "relaxed_in": "r²SCAN", "starting_structure": "a calculated one from the Alexandria database"}, "values": {"sites": {"La": {"Vzz_1e21_V_per_m2": 4.2, "asymmetry": 0.79, "isotope": "139La", "quadrupole_coupling_size_MHz": 20.9, "highest_NQR_line_MHz": 4.19}, "Mn": {"Vzz_1e21_V_per_m2": 3.59, "asymmetry": 0.14, "isotope": "55Mn", "quadrupole_coupling_size_MHz": 28.6, "highest_NQR_line_MHz": 8.55}, "Si1": {"Vzz_1e21_V_per_m2": 0.16, "asymmetry": 0.71}, "Si2": {"Vzz_1e21_V_per_m2": -0.83, "asymmetry": 0.29}}}, "ground_state": {"method": "r²SCAN", "program": "our DFT code", "energy_above_hull_meV_per_atom": 9, "magnetic_order": "antiferromagnetic"}, "notes_on_the_results": {"notes": ["At Pt1, a coarser mesh of k-points changes the gradient by 23%.", "At Pt2, a coarser mesh of k-points changes the gradient by 12%.", "By Löwdin's projections, Pt1's d orbitals hold 8.98 electrons, and dxy + dx²−y² − (dxz + dyz)/2 − dz² is −0.01, with z along the axis of Vzz; Pt2's d orbitals hold 8.98 electrons, and dxy + dx²−y² − (dxz + dyz)/2 − dz² is +0.01, with z along the axis of Vzz; Pt3's d orbitals hold 8.97 electrons, and dxy + dx²−y² − (dxz + dyz)/2 − dz² is −0.03, with z along the axis of Vzz. These counts move charge from anions to cations, so they compare only between sites with like neighbours, and to about 0.03 electron. A positive imbalance makes Vzz more positive, but uneven p orbitals, which aren't counted, often outweigh it.", "The gradient at Pt1, Pt2 and Pt3 is what is left of large parts that cancel. In our repeats of gradients over 0.3 × 10²¹ V/m² that passed our other checks, our DFT code's and VASP's sizes differed by over a quarter at 3 of 36 sites of Pd and 12 of 55 of Pt.", "At La, Mn, Si1 and Si2, a coarser mesh of k-points may change the gradient by up to a quarter, or by 0.04 × 10²¹ V/m² where it is small.", "The gradients are those of the magnetic state, whose order, uneven filling of the orbitals or slight distortion can give a site a gradient or an asymmetry that the structure's symmetry forbids. Where it makes a site's atoms differ, the largest is given. Vzz runs from +0.92 to +1.01 at Pt1, from −0.93 to +2.58 at Pt2, from +29.7 to +31.4 at Pt3, from −4.09 to +4.20 at La and from −0.83 to −0.78 at Si2. An NQR line leaves out the hyperfine field of that order, which would split it."]}, "run_times": {"this_property": ["Our DFT code, r²SCAN single point with electric field gradients, 2 runs (40 atoms, spin-polarised, 800 eV cutoff): 4.1 min (81 k-points) and 9.8 min (144 k-points) on 16 vCPUs (AMD EPYC).", "Our DFT code, r²SCAN single point (40 atoms, 128 k-points, spin-polarised): 5.9 min on 16 vCPUs (AMD EPYC).", "Together these used 5.3 vCPU-hours."]}}